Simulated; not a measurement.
{"fragment": "cyclo[C(C)CHCHCHCH]", "formula": "C6H4", "face": "Rh(111)", "about": "Part of a network of reactions for the thermal atomic layer deposition of Rh on itself. The slab was cut from the crystal at rev-vdW-DF2's lattice (a = 3.811 Å), and is 6.6 Å thick, with its lowest 50% of atoms held. In rev-vdW-DF2's tests of this slab with Cl, CO and an adatom, a finer k-mesh than the energies' moved an energy of adsorption by up to 0.01 eV (0.6%), a wider cell (where the site was the same) by 0.04 eV (2.1%), and more held layers by 0.06 eV (3.0%), where the percentages are of those energies' mean size. The clean slab has no moment in rev-vdW-DF2, but r²SCAN+rVV10 has a magnetic state that is 3 meV an atom lower, which isn't used.", "method": "Plane-wave PAW DFT. rev-vdW-DF2 made the structures and vibrations, from starts that learned potentials proposed, and r²SCAN+rVV10, optB88-vdW and RPBE are single points on those structures. optB88-vdW is close kin to rev-vdW-DF2, so their agreement shows little, and RPBE has no dispersion, so it binds large fragments too weakly. A star marks what is adsorbed. Each fragment is alone in its cell on a clean face, where a film that grows is crowded and rough. Energies are electronic, with no zero-point energy unless they say so. The slab is Rh64, with its lowest 32 atoms held, in a cell of 1.01 nm² by 22.5 Å, with a dipole correction. Its k-mesh is 2×2 shifted for structures and 3×3 shifted for energies, which are extrapolated from a Gaussian smearing of 0.2 eV. Each energy had a search for lower electronic states. rev-vdW-DF2's also tested for a magnet, and the other methods have spin only where it found one. Free molecules and solids were relaxed in rev-vdW-DF2 too, in cells and meshes of their own, and each method has one cutoff for them and the slab. Atoms count as bonded within 1.22 times the sum of their covalent radii plus 0.1 Å, and hollows of different stacking aren't told apart. Wavenumbers are with the slab held still, so by the reduced mass the stretch of a bond to one of its atoms is too low, by up to about half where that atom is much the lighter.", "search": "The learned potential PET-MAD relaxed 112 starts, which were made by docking it at random sites. It then tried 96 changes to the lowest. Another learned potential relaxed 144 more starts. DFT relaxed 3 of the proposed structures.", "known_errors": ["Against 9 binding energies of H, O and small molecules on Ru, Rh and Ir, derived from measurements, the mean absolute error was 0.33 eV (29% of the mean size) in rev-vdW-DF2, 0.49 (43%) in r²SCAN+rVV10, 0.33 (29%) in optB88-vdW and 0.29 (25%) in RPBE. In rev-vdW-DF2, all of them were too strong. RPBE's error is mostly that of NH₃ and two alkanes, which it binds too weakly or not at all. In rev-vdW-DF2, 7 differences between them of over 0.2 eV (0.61 on average) were 25% off, and 100% had the right sign. So rev-vdW-DF2 missed our pass mark (0.2 eV and 25%, with differences under 50% off and 85% right in sign). Trends between faces are barely tested. No measured case had a halogen, a precursor or a large ligand, or was on Mo or a compound.", "A random 75 early fragments were searched again, about three times as hard and from another seed. In rev-vdW-DF2 that found a state over 0.1 eV lower (3% of a mean formation energy) in 6 of them, by at most 0.8 eV. The larger ones among them had had about 50 to 65 starts on PET-MAD, where later ones have 112."], "first_starts_that_became_something_else_on_PET-MAD": {"[C]1[C]2[CH]3[CH][CH][CH]123*": 1, "cyclo[CCCHCHCHCH]*": 1, "cyclo[CCH(C)CHCHCH]*": 1}, "formation_energy_eV": {"reaction": "6 CH4(g) → cyclo[C(C)CHCHCHCH]* + 10 H2(g)", "rev-vdW-DF2": 5.64, "r²SCAN+rVV10": 6.22, "optB88-vdW": 5.82, "RPBE": 7.9, "range": "2.26 eV, 35% of their mean size (0.58 eV without RPBE)", "signs": "agree"}, "in_rev-vdW-DF2": {"bonded": "C to 3 Rh; C to 1 Rh (×5)", "bonds_to_the_slab_Å": {"C1–Rh(s)": [1.96, 1.98, 2.08], "C2–Rh(s)": [2.19], "C3–Rh(s)": [2.2], "C5–Rh(s)": [2.16], "C7–Rh(s)": [2.27], "C9–Rh(s)": [2.15]}, "own_bonds_Å": {"C1–C2": 1.44, "C2–C3": 1.46, "C3–C5": 1.48, "C5–C7": 1.47, "C2–C9": 1.49, "C7–C9": 1.43}, "bader_charge_e": -0.43, "bader_charges_e": {"C1": -0.34, "C2": -0.04, "C3": -0.09, "C5": -0.08, "C7": -0.08, "C9": -0.09}, "work_function_eV": {"clean": 5.43, "with_it": 4.65}, "d_band_centre_of_the_bonded_atoms_when_clean_eV": -1.77, "largest_move_of_a_slab_atom_Å": 0.18, "wavenumbers_cm-1": "115 179 242 298 362 417 467 537 583 618 702 748 760 777 810 865 888 938 970 1025 1137 1190 1238 1264 1316 1334 3055 3085 3088 3101", "poses_and_their_eV_above_it_on_the_structures_mesh": [["C to 3 Rh; C to 1 Rh (×5)", 0.0], ["C to 3 Rh; C to 1 Rh (×5)", 0.03], ["C to 3 Rh; C to 1 Rh (×5)", 0.08]], "structure_Å": "C1 0.00 0.00 1.27; C2 -0.61 1.06 2.04; C3 -0.06 2.41 2.13; H4 0.95 2.65 2.47; C5 -1.19 3.36 2.18; H6 -1.12 4.29 2.74; C7 -2.42 2.55 2.25; H8 -3.36 2.94 2.63; C9 -2.09 1.16 2.18; H10 -2.68 0.33 2.57; Rh(s) -1.34 -0.77 0.04; Rh(s) 1.44 -0.72 0.15; Rh(s) 0.08 1.69 0.05; Rh(s) -1.28 4.00 0.12; Rh(s) -2.69 1.65 0.17"}, "run_times": ["a search for a fragment's poses with the learned potential PET-MAD (74 atoms): 542 s on 16 vCPUs (Intel Xeon).", "relaxations with a learned potential, and not DFT (74 atoms): 7 s on one shared H100.", "rev-vdW-DF2 relaxation of a slab, 4 runs (64 to 74 atoms): 27 to 81 s each on 16 vCPUs (AMD EPYC).", "rev-vdW-DF2 single point on a slab, with a search for lower electronic states, 3 runs (64 to 74 atoms): 21 to 320 s each on 16 vCPUs (AMD EPYC).", "r²SCAN+rVV10 single point on a slab, with a search for lower electronic states, 2 runs (64 to 74 atoms): 103 to 214 s each on 16 vCPUs (AMD EPYC, Intel Xeon).", "optB88-vdW single point on a slab, with a search for lower electronic states, 2 runs (64 to 74 atoms): 43 to 53 s each on 16 vCPUs (AMD EPYC).", "RPBE single point on a slab, with a search for lower electronic states, 2 runs (64 to 74 atoms): 26 to 99 s each on 16 vCPUs (AMD EPYC, Intel Xeon).", "rev-vdW-DF2 force constants of an adsorbate by finite differences in the DFT code, 2 runs (74 atoms): 359 to 1,323 s each on 16 vCPUs (AMD EPYC, Intel Xeon)."]}